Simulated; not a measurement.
{"formula": "Ni(SO4)2", "space_group": "C2/m", "property": "band gap", "method": {"name": "HSE06, without phonons or spin–orbit coupling", "program": "dft", "known_error": "In our tests on 44 magnetic insulators of 3d metals, HSE06 missed the measured gap, mostly an edge of absorption, by 0.7 eV on average, and was usually too wide."}, "notes": ["The least direct gap is taken within one spin.", "Coordinates of k are in the reciprocal axes of the conventional cell.", "The remaining notes are on the crystal's structure and ground state.", "r²SCAN+U+rVV10 can choose the wrong magnetic order, or give one to a crystal that really has none."], "caution": "The crystal's structure or ground state is in some doubt; see the notes after the results.", "structure": {"cell": {"a": 9.042, "b": 6.762, "c": 4.443, "beta": 98.87}, "sites": [["Ni", "2a", 0, 0, 0], ["S", "4i", 0.195, 0, 0.6549], ["O", "4i", 0.1707, 0, 0.3143], ["O", "4i", 0.353, 0, 0.7486], ["O", "8j", 0.1108, 0.1691, 0.7772]], "relaxed_in": "r²SCAN+U+rVV10 (U = 2.4 eV on Ni)", "starting_structure": "a calculated one from the Alexandria database"}, "values": {"band_gap_eV": 1.83, "gap_type": "indirect", "valence_top_at": "zone-boundary point k = (0, 0, 0.5)", "conduction_bottom_at": "zone-boundary point k = (1, 0, −0.5)", "least_direct_gap_eV": 1.93, "least_direct_gap_at": "zone-boundary point k = (1, 0, −0.5)", "sizes_of_the_largest_moments_within_atomic_spheres_μB": {"Ni": 0.12}}, "ground_state": {"method": "r²SCAN+U+rVV10", "program": "dft", "energy_above_hull_meV_per_atom": 189, "band_gap_eV": 0.61, "magnetic_order": "ferrimagnetic", "kind_of_order_is_decided_in_this_method": false}, "notes_on_the_results": {"notes": ["Both edges belong to the spin of the positive moments.", "The moments change markedly in HSE06: one on Ni is 0.12 μB, against 0.61 μB in r²SCAN+U+rVV10.", "The remaining notes are on the crystal's structure and ground state.", "The crystal's relaxation moved far from the starting structure.", "The magnetic order is undecided, since the lowest states are too close to rank with confidence."]}, "run_times": {"this_property": ["HSE06 single point with band energies (11 atoms, 54 k-points, bands at 7 k-points, spin-polarised): 32 s on 16 vCPUs (AMD EPYC).", "PBEsol+U single point (11 atoms, 30 k-points, spin-polarised): 6 s on 4 vCPUs (AMD EPYC).", "HSE06 single point (11 atoms, 54 k-points, spin-polarised): 3.6 min on 16 vCPUs (AMD EPYC).", "Together these used 67 vCPU-minutes."]}}